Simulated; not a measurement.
{"formula": "Y6ZnAl5", "space_group": "Cmmm", "property": "Bader charges", "method": {"name": "r²SCAN, with Bader's analysis of the density", "program": "our DFT code", "known_error": "In our tests on over 100 crystals, our DFT code's and VASP's mean charges of an element differed by 0.01 e in the median, and by about 0.3 e at most, in perchlorates, where our DFT code's match a calculation with all the electrons."}, "notes": ["Sites are numbered by element in the order of the structure's list, and are given only where an element's atoms differ by 0.05 e or more.", "A Bader charge is not an oxidation state: in a salt it's usually smaller, and in an alloy it also counts how the atoms share the space.", "Our own script averages the atoms' charges, and gives any maximum of the density on a bond between two like atoms of a non-metal or metalloid to those atoms.", "Electrons between the atoms, as in an electride, count as an atom's unless the density has a maximum there."], "structure": {"cell": {"a": 5.089, "b": 15.275, "c": 7.188}, "sites": [["Y", "4k", 0, 0, 0.2466], ["Y", "8n", 0, 0.335, 0.2483], ["Zn", "2b", 0.5, 0, 0], ["Al", "2c", 0.5, 0, 0.5], ["Al", "4i", 0, 0.1665, 0], ["Al", "4j", 0, 0.1675, 0.5]], "relaxed_in": "r²SCAN", "starting_structure": "a calculated one from the Alexandria database"}, "values": {"mean_charges_e": {"Y": 1.37, "Zn": -1.16, "Al": -1.41}, "charges_of_unlike_sites_e": {"Al1": -1.45, "Al2": -1.45, "Al3": -1.35}, "mean_basin_volumes_Å3": {"Y": 17.7, "Zn": 25.4, "Al": 29.6}}, "ground_state": {"method": "r²SCAN", "program": "our DFT code", "energy_above_hull_meV_per_atom": 23, "magnetic_order": "none"}, "run_times": {"this_property": ["Our DFT code, r²SCAN single point with Bader charges (12 atoms, 320 k-points): 10 s on 16 vCPUs (AMD EPYC)."]}}